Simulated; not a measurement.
{"material": "amorphous Ga₁₃Se₈₇", "family": "selector and phase-change alloys", "design": {"base": "Se", "second": "Ga", "second_percent": 13, "third": null, "third_percent": 0, "fourth": null, "fourth_percent": 0}, "nominal_atomic_percent": {"Ga": 13.0, "Se": 87.0}, "method": "One cell of this glass. A learned potential (a NEP) made a melt of about 100 atoms at 1400 K. The DFT code then cooled it on r²SCAN+rVV10's own forces, from 1200 to 300 K at 14 K/ps under 0.3 GPa, at Γ, with large-core PAW datasets, a cutoff of 300 eV, a smearing of 0.15 eV, steps of 10 fs and a loose convergence of the electrons. It then relaxed the atoms and the volume at 0 K, with its usual datasets. One cell's values scatter about the glass's. The load was chosen to bring six trial glasses near their measured densities when a learned potential cooled them. So fast a quench leaves more disorder than a real glass has, and the composition may really crystallise or unmix. The DFT code calculated the cells in r²SCAN+rVV10 at Γ, without spin. A cell counts as relaxed if no force is over 0.15 eV/Å. A learned potential proposes how the ions follow a strain or a field, and directions in which it slides are pinned. That can leave one cell's modulus a fifth too high. The moduli are Voigt's averages, an upper bound. Neighbours are counted within 0.4 Å of the sum of their covalent radii but not across four-membered rings, and their means are over the atoms. The mean bond length averages each kind of bond's median. The formation energy is from the elements' crystals, in the same build and at the same cutoff but on their own k-meshes, with no correction. The electrons' responses are plain r²SCAN's. ε∞ and the Born charges are by perturbation theory, on a shifted 2×2×2 mesh. The spectrum is the DFT code's, of independent electrons on a 2×2×2 mesh, with the empty bands raised by HSE06's shift. Tauc's line is fitted where α is 100,000 to 400,000 per cm. The index is at 1550 nm, from that spectrum alone. The index leaves out the defects' absorption, below the Tauc gap or under 0.25 eV in r²SCAN. From that cut up to the foot of the range of Tauc's fit, or to 0.2 eV above the cut if that is higher, ε₂ is capped by a curve of Tauc's form, (1 − cut/E)², which is scaled to meet the spectrum there, so that ε₂ falls to zero with no step. That shape is a choice. The cut, and the share of ε₂ that the cap keeps, are the whole glass's. A nearly gapless cell's index can be a fifth from the others'. The gap between a cell's HSE06 levels is left out where its gap at Γ in r²SCAN+rVV10 is under 0.25 eV, as such a cell may have a lower state with spin.", "check_against_measurements": "None of these values has been checked against measurements.", "atoms_in_the_cell": {"Ga": 14, "Se": 90}, "density_g_per_cm3": 4.247, "youngs_modulus_gpa": null, "mean_coordination": 2.404, "mean_bond_length_angstrom": 2.388, "formation_energy_ev_per_atom": -0.124, "refractive_index": 2.549, "tauc_gap_ev": 1.661, "bulk_modulus_gpa": null, "shear_modulus_gpa": null, "hse06_gap_between_levels_at_gamma_ev": null, "failures": ["It gave no response to a field. Its gap in r²SCAN is under 0.25 eV, at Γ or on a 2×2×2 mesh, which is too narrow for a response to a field."], "structure_relaxed_by_dft": {"cubic_cell_side_angstrom": 14.675, "positions_angstrom": {"Ga": [[9.353, 5.675, 1.437], [6.821, 13.639, 4.664], [6.27, 7.155, 5.325], [4.691, 4.17, 11.827], [5.454, 3.19, 5.178], [3.797, 2.504, 8.327], [4.156, 11.835, 7.294], [7.21, 8.242, 1.616], [10.677, 3.433, 3.064], [3.226, 14.098, 3.732], [1.481, 14.153, 6.746], [11.247, 6.442, 4.844], [5.687, 5.56, 8.469], [3.243, 6.61, 5.641]], "Se": [[3.257, 6.091, 8.033], [2.076, 4.011, 7.72], [9.935, 7.458, 12.251], [7.173, 6.132, 0.641], [7.319, 12.577, 0.512], [14.158, 0.709, 9.68], [10.346, 3.637, 0.753], [7.323, 6.862, 7.384], [10.469, 13.786, 13.85], [14.667, 1.236, 7.447], [8.07, 3.038, 11.19], [8.415, 8.949, 12.872], [1.808, 12.008, 7.653], [14.019, 12.364, 0.088], [7.653, 13.619, 6.876], [11.114, 11.376, 8.712], [6.082, 5.789, 10.788], [1.132, 3.77, 1.821], [12.495, 10.606, 0.087], [5.667, 13.065, 13.58], [0.984, 13.883, 4.442], [8.077, 8.198, 3.961], [8.5, 11.903, 3.561], [4.691, 12.415, 4.887], [7.043, 10.305, 4.491], [2.912, 13.457, 1.443], [11.021, 0.23, 7.573], [7.378, 2.408, 4.046], [4.936, 3.935, 1.004], [4.91, 5.389, 4.271], [0.154, 8.152, 6.084], [4.456, 1.952, 10.605], [3.841, 7.18, 14.654], [9.33, 3.912, 9.286], [12.365, 4.686, 6.054], [0.59, 2.277, 11.034], [10.991, 6.959, 8.148], [5.722, 3.005, 13.682], [1.083, 6.41, 4.774], [4.77, 9.31, 14.162], [8.742, 14.436, 0.689], [14.436, 10.328, 10.171], [0.239, 10.069, 4.779], [3.491, 12.87, 10.494], [11.38, 2.94, 9.719], [6.475, 0.54, 2.942], [4.316, 14.646, 14.647], [2.519, 1.275, 11.881], [14.042, 5.228, 9.497], [5.498, 9.912, 1.637], [10.753, 7.702, 1.076], [12.819, 6.416, 2.96], [3.809, 0.537, 6.9], [11.103, 13.559, 9.531], [12.987, 4.175, 3.778], [10.368, 12.244, 5.061], [4.364, 8.723, 5.251], [5.569, 9.873, 10.184], [4.86, 9.566, 7.723], [2.821, 7.172, 11.606], [11.392, 10.85, 12.653], [2.736, 7.425, 2.005], [0.376, 12.4, 11.261], [8.813, 0.931, 7.421], [3.648, 10.527, 11.15], [12.972, 9.84, 3.407], [0.022, 7.171, 14.305], [8.744, 0.846, 11.187], [10.79, 1.344, 4.216], [12.6, 4.382, 11.158], [5.282, 13.159, 9.06], [14.069, 1.27, 14.443], [3.419, 1.788, 4.842], [0.825, 8.616, 1.266], [13.391, 11.075, 8.215], [9.191, 9.384, 0.636], [13.175, 7.328, 9.091], [5.976, 3.275, 7.606], [2.426, 4.896, 12.051], [14.582, 3.614, 14.548], [11.466, 0.295, 2.244], [1.118, 11.711, 13.357], [10.894, 8.321, 6.263], [11.901, 8.904, 11.559], [9.269, 5.271, 3.949], [3.131, 2.532, 1.657], [10.778, 0.931, 12.459], [13.838, 0.627, 1.977], [0.672, 7.946, 12.182], [12.062, 12.034, 3.473]]}}, "notes_on_the_results": {"why_null": "Values of hse06_gap_between_levels_at_gamma_ev that aren't known to be sound are left out. Values of youngs_modulus_gpa, bulk_modulus_gpa and shear_modulus_gpa that aren't known to be sound are left out."}, "run_times": ["melt and quench on a learned NEP in LAMMPS, and an anneal on PET-MAD-S 1.6, of which only 4 hot melts are used here, 6 runs (97 to 104 atoms): 991 to 1,168 s each on 4 vCPUs (AMD EPYC).", "r²SCAN+rVV10 dynamics in the DFT code, for one of a quench's four stages, 16 runs (97 to 104 atoms): 162 to 287 s each on one H100.", "r²SCAN+rVV10 relaxation, 4 runs (97 to 104 atoms): 234 to 393 s each on 8 vCPUs (Intel Xeon).", "r²SCAN optical spectrum and HSE06 levels in the DFT code, 4 runs (97 to 104 atoms): 99 to 515 s each on 16 vCPUs (AMD EPYC, Intel Xeon).", "r²SCAN+rVV10 elastic constants in the DFT code, with the ions' moves proposed by the learned potential PET-MAD-S 1.6, 4 runs (97 to 104 atoms): 225 to 343 s each on 16 vCPUs (AMD EPYC).", "r²SCAN response to a field in the DFT code, 3 runs (97 to 104 atoms): 18 to 25 s each on one H100.", "r²SCAN+rVV10 force constants in the DFT code, along moves proposed by the learned potential PET-MAD-S 1.6, 3 runs (97 to 104 atoms): 123 to 187 s each on 16 vCPUs (AMD EPYC, Intel Xeon)."]}